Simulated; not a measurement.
{"formula": "K4CaPu3O12", "space_group": "Im-3m", "property": "magnetic ordering temperature, exchange couplings and magnons", "method": {"name": "r²SCAN+U (U = 1 eV on Pu) fit to collinear orders' energies, with a classical Monte Carlo", "program": "The DFT code and UppASD 6.0.2", "known_error": "Our tests had too few crystals with such spins to give its error."}, "notes": ["The couplings are from the energies of collinear orders, with the relaxed crystal held. 11 runs were made, in cells of up to 40 atoms. The k-meshes have 32 to 64 points. The order's distortion, which is averaged out of the structure, is left out of these runs too. It lowers the calculated order, so the model can understate that order's stability and its ordering temperature.", "The Curie–Weiss temperature is much rougher than an ordering temperature, and can have the wrong sign where couplings compete.", "With the same couplings, quantum spins S would have mean-field and Curie–Weiss temperatures (S + 1)/S times as large as these classical ones.", "With a U the couplings and magnons may still be too strong. Classical spins order too low, which can hide that in the temperature.", "The remaining notes are on the crystal's structure and ground state.", "r²SCAN+U can choose the wrong magnetic order, or give one to a crystal that really has none."], "caution": "Some of these results are doubtful; see the notes after them.", "values": {"curie_temperature_K": null}, "structure": {"cell": {"a": 8.516}, "sites": [["K", "8c", 0.25, 0.25, 0.25], ["Ca", "2a", 0, 0, 0], ["Pu", "6b", 0, 0.5, 0.5], ["O", "12d", 0.25, 0, 0.5], ["O", "12e", 0.275, 0, 0]], "relaxed_in": "r²SCAN+U (U = 1 eV on Pu)", "starting_structure": "a calculated one from the Alexandria database"}, "ground_state": {"method": "r²SCAN+U", "program": "dft", "energy_above_hull_meV_per_atom": 0, "magnetic_order": "ferromagnetic"}, "notes_on_the_results": {"notes": ["Because of the f moments of Pu, none of the figures below is given as a value.", "They are fitted to E = −Σ J e·e over pairs of unit vectors, so a positive J favours parallel spins. There are 5 couplings, out to 8.5 Å, which take in those of longer bonds. Of the couplings, 4 are too small to tell from none, and taken as none. The fit misses the energies by 0.18 meV per spin, where those energies span 17 meV per spin. So large a misfit could hide weak couplings that matter, so the results are rough. The spins are Pu 2.0 μB, by the orders' net moments. Spin–orbit coupling is left out, and the functional describes the f moments of Pu badly, so what follows may be far from the truth.", "The chief couplings in meV, each with the first atom's number of such neighbours: Pu–Pu +4.16 (4 at 4.26 Å).", "All of one atom's couplings add up to: Pu +16.6 meV.", "In the model this order is stable against every small turn, so no spiral, canting or other order lies lower.", "In a classical Monte Carlo (UppASD) it orders at 41 K, against 64 K in mean field. The Curie–Weiss temperature is +64 K for these classical spins.", "Magnons, by UppASD's linear spin-wave theory without anisotropy: their band is 33 meV wide, and the stiffness D of ħω = Dq² is 50 meV Å². That is an exchange stiffness A of 0.39 pJ/m.", "The remaining notes are on the crystal's structure and ground state.", "The ground state's moments on plutonium are the spins alone, without the orbital moments that spin–orbit coupling brings. The real moments on plutonium, and their order, may be quite different, or they may vanish.", "An order of the f orbitals shifts atoms by up to 0.09 Å, which is averaged out in the structure that is given."]}, "run_times": {"this_property": ["r²SCAN+U single point, 9 runs (40 atoms, 32 k-points, spin-polarised): 40 s to 3.4 min each on 16 vCPUs (AMD EPYC), summing to 19 min.", "r²SCAN+U single point, 2 runs (20 atoms, 4×4×4 k-mesh, spin-polarised): 55 s to 6.8 min each on 4 vCPUs.", "UppASD, classical Heisenberg Monte Carlo temperature scan with the model's ground state and spin waves (3 spins and 6 couplings per cell, supercells of some thousands of spins): 22 s on 16 vCPUs (AMD EPYC).", "Together these used 5.8 vCPU-hours."]}}